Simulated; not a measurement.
{"material": "Au₃Cu on Si(110)", "family": "metallic compounds on silicon and germanium", "design": {"semiconductor": "Si", "face": "(110)", "contact": "Au3Cu"}, "name": "Au₃Cu on Si(110)", "semiconductor": "Si", "semiconductor_face": "(110)", "contact": "Au3Cu", "contact_structure": "relaxed from COD 1510492", "contact_space_group": "Pm-3m", "spin": "none, so any magnetic order is left out", "terminating_element": null, "segregated_element": null, "method": "Periodic cells of alternating semiconductor and contact, each with two interfaces and its own orientation of the contact, which takes the strain. The learned potential PET-MAD chose each cell's endings and arrangement. Our DFT code then relaxed all but the semiconductor's middle in r²SCAN (PAW, 480 eV). A barrier joins r²SCAN's Fermi level to the bulk's HSE06 band edges through the electrostatic potential in that middle, with spin–orbit coupling in the valence edge. It and the interface energy are means of the cell's two interfaces. The interface energy is against the bulk semiconductor and the strained contact, whose strain energy is the learned potential's, at the chemical potentials given, which are in the middle of any range that is left free, and against the pure element for any added atoms. That with no reservoir has each cell at the potentials that favour it least, of those that the two crystals allow. A relaxation has settled once its forces are under 0.12 eV/Å and the next step promises under 0.03 eV, or once they are under 0.35 eV/Å and two steps have gained under 0.03 eV.", "check_against_measurements": {"summary": "This method failed its comparison with measurements on such contacts. Against published barriers of 12 compound contacts on Si and Ge, half of them sputtered nitrides and most with one reading, it was 0.30 eV off (root mean square). The difference between two contacts was 0.36 eV off, which is worse than the 0.26 eV of predicting none, and had the right sign in only 7 of 18 pairs that differ by 0.2 eV or more. Three of the nitrides, including the worst miss, had an amorphous layer at the interface, which the calculation lacks, but it fails without them too. SiGe and interface energies are unchecked. So these values are this method's, and aren't known to be a real contact's.", "properties": {}}, "notes": ["every interface is clean and at 0 K; the search lets the outer 3 to 4 Å of each crystal mix, which for a reactive metal can take up most or all of the contact, as that may be only 11 Å thick", "the search is short and can miss the lowest arrangement, and the barriers have no image lowering or band bending", "the k-mesh is shifted to leave out the zone's centre, so states at a band's very edge aren't sampled; a negative barrier means that the Fermi level lies in the band, and its size is rough", "VASP supplied the band edges' small steps from the k-mesh to the true extrema, and the spin–orbit shift"], "electron_barrier_eV": 0.64, "hole_barrier_eV": 0.47, "hse06_band_gap_eV": 1.12, "interface_energy_J_per_m2": 0.49, "interface_energy_with_no_reservoir_J_per_m2": 0.5, "values_are": "means over the cells", "cells_without_a_result": 0, "barrier_standard_error_eV": 0.08, "barrier_standard_error_is": "from the 0.14 eV by which such a contact's cells usually scatter", "chemical_potentials_against_the_elements_eV": {"Si": 0.0, "Au": -0.01, "Cu": -0.05}, "cells": [{"contact_face": "(110)", "contact_strains_percent": [-4.1, -4.1], "area_angstrom2": 41.8, "formula": "Au28Cu8Si52", "electron_barrier_eV": 0.67, "hole_barrier_eV": 0.44, "interface_energy_J_per_m2": 0.27, "k_mesh": [4, 4, 1], "largest_force_eV_per_angstrom": 0.024, "relaxation_settled": true, "thickest_mixed_layer_angstrom": 0.0, "contact_atoms": 36, "contact_atoms_over_3.6_angstrom_from_the_semiconductors": 20, "structure_from_the_learned_potential": {"lattice_angstrom": [[3.846, 5.44, 0.0], [-3.846, 5.44, 0.0], [1.898, -0.025, 39.076]], "species": ["Au", "Au", "Au", "Au", "Cu", "Cu", "Au", "Au", "Au", "Au", "Au", "Au", "Si", "Si", "Si", "Si", "Si", "Si", "Si", "Si", "Si", "Si", "Si", "Si", "Si", "Si", "Si", "Si", "Si", "Si", "Si", "Si", "Si", "Si", "Si", "Si", "Si", "Si", "Si", "Si", "Si", "Si", "Si", "Si", "Si", "Si", "Si", "Si", "Si", "Si", "Si", "Si", "Si", "Si", "Si", "Si", "Si", "Si", "Si", "Si", "Si", "Si", "Si", "Si", "Au", "Au", "Au", "Au", "Au", "Au", "Cu", "Cu", "Au", "Au", "Au", "Au", "Cu", "Cu", "Au", "Au", "Au", "Au", "Au", "Au", "Cu", "Cu", "Au", "Au"], "cartesian_positions_angstrom": [[-1.91, 3.828, -17.505], [1.937, 3.828, -17.505], [-1.909, 6.593, -17.365], [1.937, 6.593, -17.365], [0.013, 10.716, -16.047], [0.013, 5.276, -16.047], [0.014, 7.926, -15.753], [0.014, 2.486, -15.753], [1.936, 4.189, -14.602], [-1.91, 4.189, -14.602], [1.938, 6.908, -13.712], [-1.908, 6.908, -13.712], [0.014, 10.807, -13.482], [0.014, 5.367, -13.482], [1.936, 8.139, -11.618], [-1.91, 8.139, -11.618], [0.013, 9.507, -11.494], [0.013, 4.068, -11.494], [-1.914, 6.812, -9.653], [1.933, 6.812, -9.653], [0.009, 5.456, -9.601], [0.009, 10.896, -9.602], [-1.917, 8.164, -7.712], [-1.917, 2.724, -7.712], [0.007, 4.086, -7.689], [0.007, 9.526, -7.689], [-1.919, 6.806, -5.78], [1.927, 6.806, -5.78], [-3.843, 5.444, -5.767], [0.003, 5.444, -5.767], [0.0, 9.519, -3.846], [0.0, 4.08, -3.846], [1.923, 2.72, -3.846], [-1.923, 2.72, -3.846], [-1.923, 6.8, -1.923], [1.923, 6.8, -1.923], [-3.846, 5.44, -1.923], [0.0, 5.44, -1.923], [0.0, 9.519, 0.0], [0.0, 4.08, 0.0], [-1.923, 8.159, 0.0], [-1.923, 2.72, 0.0], [-1.923, 6.8, 1.923], [1.923, 6.8, 1.923], [-3.846, 5.44, 1.923], [0.0, 5.44, 1.923], [0.0, 9.519, 3.846], [0.0, 4.08, 3.846], [-1.923, 8.159, 3.846], [-1.923, 2.72, 3.846], [-1.926, 6.796, 5.764], [1.92, 6.796, 5.764], [-3.85, 5.432, 5.785], [-0.004, 5.432, 5.785], [1.916, 2.717, 7.679], [-1.93, 2.717, 7.679], [-0.006, 9.512, 7.722], [-0.006, 4.073, 7.722], [-1.932, 6.764, 9.569], [1.914, 6.764, 9.569], [-0.009, 10.836, 9.689], [-0.009, 5.396, 9.689], [1.912, 8.065, 11.555], [-1.934, 8.065, 11.555], [-0.012, 9.603, 11.783], [-0.012, 4.163, 11.783], [-0.01, 1.443, 12.671], [-0.01, 6.883, 12.671], [1.914, 5.18, 13.817], [-1.932, 5.18, 13.818], [1.914, 7.972, 14.114], [-1.932, 7.972, 14.114], [-0.009, 9.29, 15.432], [-0.009, 3.85, 15.432], [-0.01, 1.084, 15.57], [-0.009, 6.523, 15.57], [-1.934, 5.23, 17.052], [1.913, 5.23, 17.053], [-1.932, 7.984, 17.02], [1.914, 7.985, 17.02], [-0.01, 3.885, 18.583], [-0.01, 6.605, 18.559], [-0.01, 9.324, 18.583], [-0.01, 1.165, 18.559], [1.912, 7.951, 20.09], [-1.935, 7.95, 20.09], [-1.933, 5.265, 20.121], [1.913, 5.265, 20.121]]}, "structure_relaxed_in_r2scan": {"lattice_angstrom": [[3.846, 5.44, 0.0], [-3.846, 5.44, 0.0], [1.894, -0.019, 39.032]], "species": ["Au", "Au", "Au", "Au", "Cu", "Cu", "Au", "Au", "Au", "Au", "Au", "Au", "Si", "Si", "Si", "Si", "Si", "Si", "Si", "Si", "Si", "Si", "Si", "Si", "Si", "Si", "Si", "Si", "Si", "Si", "Si", "Si", "Si", "Si", "Si", "Si", "Si", "Si", "Si", "Si", "Si", "Si", "Si", "Si", "Si", "Si", "Si", "Si", "Si", "Si", "Si", "Si", "Si", "Si", "Si", "Si", "Si", "Si", "Si", "Si", "Si", "Si", "Si", "Si", "Au", "Au", "Au", "Au", "Au", "Au", "Cu", "Cu", "Au", "Au", "Au", "Au", "Cu", "Cu", "Au", "Au", "Au", "Au", "Au", "Au", "Cu", "Cu", "Au", "Au"], "cartesian_positions_angstrom": [[-1.907, 3.825, -17.477], [1.94, 3.825, -17.477], [-1.906, 6.592, -17.327], [1.94, 6.592, -17.327], [0.017, 10.714, -16.024], [0.017, 5.275, -16.024], [0.017, 7.904, -15.724], [0.017, 2.464, -15.724], [1.94, 4.174, -14.596], [-1.906, 4.174, -14.596], [1.938, 6.899, -13.664], [-1.908, 6.899, -13.664], [0.016, 10.802, -13.471], [0.016, 5.362, -13.471], [1.937, 8.16, -11.6], [-1.909, 8.16, -11.6], [0.014, 9.514, -11.496], [0.014, 4.074, -11.496], [-1.912, 6.811, -9.65], [1.934, 6.811, -9.65], [0.011, 5.457, -9.597], [0.011, 10.897, -9.597], [-1.916, 8.166, -7.717], [-1.916, 2.726, -7.717], [0.008, 4.087, -7.691], [0.008, 9.527, -7.691], [-1.919, 6.808, -5.782], [1.927, 6.808, -5.782], [-3.842, 5.441, -5.768], [0.004, 5.441, -5.768], [0.0, 9.519, -3.846], [0.0, 4.08, -3.846], [1.923, 2.72, -3.846], [-1.923, 2.72, -3.846], [-1.923, 6.8, -1.923], [1.923, 6.8, -1.923], [-3.846, 5.44, -1.923], [0.0, 5.44, -1.923], [0.0, 9.519, 0.0], [0.0, 4.08, 0.0], [-1.923, 8.159, 0.0], [-1.923, 2.72, 0.0], [-1.923, 6.8, 1.923], [1.923, 6.8, 1.923], [-3.846, 5.44, 1.923], [0.0, 5.44, 1.923], [0.0, 9.519, 3.846], [0.0, 4.08, 3.846], [-1.923, 8.159, 3.846], [-1.923, 2.72, 3.846], [-1.927, 6.795, 5.762], [1.92, 6.796, 5.762], [-3.85, 5.434, 5.785], [-0.004, 5.434, 5.785], [1.917, 2.724, 7.669], [-1.93, 2.724, 7.669], [-0.006, 9.518, 7.719], [-0.006, 4.078, 7.719], [-1.932, 6.779, 9.567], [1.915, 6.779, 9.567], [-0.009, 10.865, 9.67], [-0.009, 5.425, 9.67], [1.913, 8.063, 11.545], [-1.933, 8.063, 11.545], [-0.01, 9.601, 11.732], [-0.01, 4.161, 11.732], [-0.011, 1.436, 12.67], [-0.011, 6.876, 12.67], [1.912, 5.163, 13.797], [-1.934, 5.163, 13.797], [1.912, 7.974, 14.099], [-1.934, 7.973, 14.099], [-0.011, 9.291, 15.402], [-0.011, 3.852, 15.402], [-0.012, 1.084, 15.552], [-0.012, 6.524, 15.552], [-1.935, 5.231, 17.063], [1.911, 5.231, 17.063], [-1.935, 7.992, 17.003], [1.911, 7.992, 17.003], [-0.012, 3.874, 18.587], [-0.012, 6.594, 18.523], [-0.012, 9.314, 18.587], [-0.012, 1.155, 18.523], [1.911, 7.951, 20.049], [-1.936, 7.951, 20.05], [-1.936, 5.272, 20.107], [1.911, 5.272, 20.107]]}}, {"contact_face": "(100)", "contact_strains_percent": [1.7, -4.1], "area_angstrom2": 62.8, "formula": "Au44Cu12Si78", "electron_barrier_eV": 0.54, "hole_barrier_eV": 0.58, "interface_energy_J_per_m2": 0.61, "k_mesh": [6, 2, 1], "largest_force_eV_per_angstrom": 0.026, "relaxation_settled": true, "thickest_mixed_layer_angstrom": 0.0, "contact_atoms": 56, "contact_atoms_over_3.6_angstrom_from_the_semiconductors": 40, "structure_from_the_learned_potential": {"lattice_angstrom": [[0.0, 5.44, 0.0], [-11.539, 0.0, 0.0], [-1.958, -0.02, 39.795]], "species": ["Cu", "Cu", "Cu", "Cu", "Au", "Au", "Au", "Au", "Au", "Au", "Au", "Au", "Au", "Au", "Au", "Au", "Si", "Si", "Si", "Si", "Si", "Si", "Si", "Si", "Si", "Si", "Si", "Si", "Si", "Si", "Si", "Si", "Si", "Si", "Si", "Si", "Si", "Si", "Si", "Si", "Si", "Si", "Si", "Si", "Si", "Si", "Si", "Si", "Si", "Si", "Si", "Si", "Si", "Si", "Si", "Si", "Si", "Si", "Si", "Si", "Si", "Si", "Si", "Si", "Si", "Si", "Si", "Si", "Si", "Si", "Si", "Si", "Si", "Si", "Si", "Si", "Si", "Si", "Si", "Si", "Si", "Si", "Si", "Si", "Si", "Si", "Si", "Si", "Si", "Si", "Si", "Si", "Si", "Si", "Au", "Au", "Au", "Au", "Au", "Au", "Au", "Au", "Au", "Au", "Au", "Au", "Cu", "Cu", "Cu", "Cu", "Au", "Au", "Au", "Au", "Au", "Au", "Au", "Au", "Cu", "Au", "Cu", "Au", "Cu", "Au", "Cu", "Au", "Au", "Au", "Au", "Au", "Au", "Au", "Au", "Au"], "cartesian_positions_angstrom": [[-0.935, 0.696, -15.827], [-9.589, 3.456, -15.82], [-6.706, 0.694, -15.825], [-3.82, 3.376, -15.824], [-6.706, 3.413, -15.778], [-0.938, 3.414, -15.777], [-3.82, 0.682, -15.783], [-9.59, 0.707, -15.78], [-2.313, 1.824, -13.714], [-5.327, 1.822, -13.711], [-8.084, 5.001, -13.712], [-11.102, 5.005, -13.711], [-10.987, 2.235, -13.663], [-8.19, 2.231, -13.654], [-5.217, 4.593, -13.668], [-2.423, 4.595, -13.654], [-9.602, 2.685, -11.53], [-5.745, 2.749, -11.527], [-1.919, 2.749, -11.526], [-3.832, 4.141, -11.529], [-11.516, 4.075, -11.526], [-7.688, 4.074, -11.525], [-9.606, 1.331, -9.625], [-3.837, 0.05, -9.621], [-5.764, 1.368, -9.621], [-1.909, 1.369, -9.619], [0.006, 5.451, -9.619], [-7.681, 5.45, -9.616], [-9.609, 2.721, -7.71], [-3.839, 4.094, -7.71], [-1.917, 2.73, -7.694], [-5.762, 2.729, -7.695], [-7.684, 4.083, -7.696], [-11.532, 4.084, -7.697], [-1.919, 1.364, -5.774], [-9.612, 1.367, -5.778], [-5.765, 1.363, -5.774], [0.005, 0.002, -5.772], [-7.691, 0.002, -5.771], [-3.843, 0.001, -5.775], [0.0, 4.08, -3.846], [-7.693, 4.08, -3.846], [-3.846, 4.08, -3.846], [-9.616, 2.72, -3.846], [-5.77, 2.72, -3.846], [-1.923, 2.72, -3.846], [-9.616, 1.36, -1.923], [-5.77, 1.36, -1.923], [-1.923, 1.36, -1.923], [-7.693, 0.0, -1.923], [-3.846, 0.0, -1.923], [0.0, 0.0, -1.923], [-7.693, 4.08, 0.0], [-3.846, 4.08, 0.0], [0.0, 4.08, 0.0], [-5.77, 2.72, 0.0], [-1.923, 2.72, 0.0], [-9.616, 2.72, 0.0], [-5.77, 1.36, 1.923], [-1.923, 1.36, 1.923], [-9.616, 1.36, 1.923], [-3.846, 0.0, 1.923], [0.0, 0.0, 1.923], [-7.693, 0.0, 1.923], [-3.846, 4.08, 3.846], [0.0, 4.08, 3.846], [-7.693, 4.08, 3.846], [-1.923, 2.72, 3.846], [-9.616, 2.72, 3.846], [-5.77, 2.72, 3.846], [-1.925, 1.358, 5.772], [-9.621, 1.358, 5.772], [-5.772, 1.36, 5.776], [-0.004, -0.005, 5.777], [-7.696, -0.002, 5.773], [-3.851, -0.003, 5.773], [-3.853, 4.072, 7.695], [-7.7, 4.072, 7.696], [-9.623, 2.718, 7.695], [-1.931, 2.718, 7.696], [-11.546, 4.081, 7.71], [-5.777, 2.709, 7.711], [-7.708, 5.435, 9.617], [-3.854, 5.434, 9.617], [-9.624, 1.35, 9.615], [-1.937, 1.35, 9.616], [-11.551, 0.029, 9.623], [-5.78, 1.314, 9.623], [-7.696, 4.052, 11.521], [-3.867, 4.052, 11.522], [-9.636, 2.726, 11.522], [-11.55, 4.114, 11.529], [-1.926, 2.725, 11.523], [-5.781, 2.663, 11.531], [-10.141, 4.567, 13.651], [-4.372, 2.207, 13.652], [-7.174, 2.206, 13.658], [-1.401, 4.567, 13.659], [-4.271, 4.977, 13.706], [-7.278, 4.976, 13.705], [-1.512, 1.796, 13.703], [-10.037, 1.796, 13.704], [-5.773, 0.688, 15.775], [-11.544, 0.657, 15.775], [-8.66, 3.39, 15.773], [-2.889, 3.391, 15.773], [-8.658, 0.672, 15.82], [-2.89, 0.673, 15.821], [-5.774, 3.436, 15.816], [-11.543, 3.35, 15.816], [-7.221, 4.76, 17.843], [-4.329, 4.76, 17.844], [-4.336, 2.042, 17.836], [-1.45, 2.022, 17.845], [-1.445, 4.74, 17.836], [-10.105, 4.74, 17.836], [-10.1, 2.022, 17.844], [-7.214, 2.042, 17.836], [-5.777, 3.395, 19.893], [-5.776, 0.673, 19.894], [-2.892, 0.675, 19.894], [-2.89, 3.393, 19.895], [-11.546, 3.394, 19.894], [-11.545, 0.673, 19.895], [-8.662, 0.674, 19.894], [-8.661, 3.392, 19.894], [-7.217, 4.742, 21.953], [-4.337, 4.743, 21.953], [-4.331, 2.024, 21.944], [-1.445, 2.043, 21.955], [-1.453, 4.762, 21.946], [-10.101, 4.76, 21.945], [-10.108, 2.042, 21.954], [-7.222, 2.023, 21.945]]}, "structure_relaxed_in_r2scan": {"lattice_angstrom": [[0.0, 5.44, 0.0], [-11.539, 0.0, 0.0], [-1.956, -0.02, 39.679]], "species": ["Cu", "Cu", "Cu", "Cu", "Au", "Au", "Au", "Au", "Au", "Au", "Au", "Au", "Au", "Au", "Au", "Au", "Si", "Si", "Si", "Si", "Si", "Si", "Si", "Si", "Si", "Si", "Si", "Si", "Si", "Si", "Si", "Si", "Si", "Si", "Si", "Si", "Si", "Si", "Si", "Si", "Si", "Si", "Si", "Si", "Si", "Si", "Si", "Si", "Si", "Si", "Si", "Si", "Si", "Si", "Si", "Si", "Si", "Si", "Si", "Si", "Si", "Si", "Si", "Si", "Si", "Si", "Si", "Si", "Si", "Si", "Si", "Si", "Si", "Si", "Si", "Si", "Si", "Si", "Si", "Si", "Si", "Si", "Si", "Si", "Si", "Si", "Si", "Si", "Si", "Si", "Si", "Si", "Si", "Si", "Au", "Au", "Au", "Au", "Au", "Au", "Au", "Au", "Au", "Au", "Au", "Au", "Cu", "Cu", "Cu", "Cu", "Au", "Au", "Au", "Au", "Au", "Au", "Au", "Au", "Cu", "Au", "Cu", "Au", "Cu", "Au", "Cu", "Au", "Au", "Au", "Au", "Au", "Au", "Au", "Au", "Au"], "cartesian_positions_angstrom": [[-0.937, 0.693, -15.809], [-9.591, 3.469, -15.766], [-6.708, 0.692, -15.808], [-3.822, 3.357, -15.768], [-6.707, 3.412, -15.74], [-0.939, 3.413, -15.739], [-3.823, 0.651, -15.724], [-9.593, 0.734, -15.722], [-2.282, 1.792, -13.687], [-5.366, 1.792, -13.684], [-8.053, 5.029, -13.684], [-11.137, 5.03, -13.682], [-10.983, 2.264, -13.647], [-8.202, 2.264, -13.643], [-5.214, 4.558, -13.645], [-2.434, 4.558, -13.641], [-9.605, 2.69, -11.507], [-5.746, 2.756, -11.514], [-1.925, 2.757, -11.515], [-3.836, 4.123, -11.508], [-11.516, 4.058, -11.515], [-7.694, 4.057, -11.516], [-9.608, 1.324, -9.62], [-3.838, 0.045, -9.619], [-5.764, 1.363, -9.62], [-1.912, 1.363, -9.621], [0.005, 5.448, -9.619], [-7.681, 5.447, -9.62], [-9.61, 2.724, -7.716], [-3.84, 4.082, -7.717], [-1.915, 2.727, -7.703], [-5.766, 2.728, -7.704], [-7.686, 4.08, -7.704], [-11.534, 4.08, -7.704], [-1.921, 1.362, -5.777], [-9.613, 1.366, -5.782], [-5.765, 1.362, -5.777], [0.004, 0.002, -5.776], [-7.691, 0.002, -5.776], [-3.843, -0.002, -5.781], [0.0, 4.08, -3.846], [-7.693, 4.08, -3.846], [-3.846, 4.08, -3.846], [-9.616, 2.72, -3.846], [-5.77, 2.72, -3.846], [-1.923, 2.72, -3.846], [-9.616, 1.36, -1.923], [-5.77, 1.36, -1.923], [-1.923, 1.36, -1.923], [-7.693, 0.0, -1.923], [-3.846, 0.0, -1.923], [0.0, 0.0, -1.923], [-7.693, 4.08, 0.0], [-3.846, 4.08, 0.0], [0.0, 4.08, 0.0], [-5.77, 2.72, 0.0], [-1.923, 2.72, 0.0], [-9.616, 2.72, 0.0], [-5.77, 1.36, 1.923], [-1.923, 1.36, 1.923], [-9.616, 1.36, 1.923], [-3.846, 0.0, 1.923], [0.0, 0.0, 1.923], [-7.693, 0.0, 1.923], [-3.846, 4.08, 3.846], [0.0, 4.08, 3.846], [-7.693, 4.08, 3.846], [-1.923, 2.72, 3.846], [-9.616, 2.72, 3.846], [-5.77, 2.72, 3.846], [-1.924, 1.359, 5.779], [-9.619, 1.359, 5.779], [-5.772, 1.364, 5.784], [-0.002, -0.006, 5.784], [-7.694, -0.002, 5.779], [-3.85, -0.001, 5.779], [-3.848, 4.075, 7.708], [-7.698, 4.074, 7.708], [-9.618, 2.721, 7.709], [-1.928, 2.721, 7.709], [-11.543, 4.078, 7.722], [-5.773, 2.718, 7.723], [-7.701, 5.438, 9.629], [-3.848, 5.437, 9.629], [-9.617, 1.354, 9.628], [-1.931, 1.354, 9.627], [-11.544, 0.036, 9.63], [-5.774, 1.316, 9.628], [-7.685, 4.045, 11.526], [-3.865, 4.044, 11.527], [-9.634, 2.744, 11.528], [-11.544, 4.112, 11.521], [-1.915, 2.743, 11.527], [-5.775, 2.676, 11.521], [-10.154, 4.539, 13.664], [-4.386, 2.243, 13.664], [-7.165, 2.242, 13.662], [-1.394, 4.538, 13.664], [-4.233, 5.008, 13.701], [-7.317, 5.008, 13.701], [-1.549, 1.773, 13.699], [-10.003, 1.774, 13.699], [-5.775, 0.711, 15.748], [-11.546, 0.634, 15.746], [-8.66, 3.391, 15.764], [-2.89, 3.391, 15.764], [-8.66, 0.671, 15.829], [-2.89, 0.672, 15.83], [-5.776, 3.447, 15.789], [-11.545, 3.338, 15.79], [-7.217, 4.767, 17.818], [-4.335, 4.768, 17.818], [-4.337, 2.049, 17.812], [-1.447, 2.017, 17.818], [-1.445, 4.736, 17.811], [-10.107, 4.735, 17.811], [-10.105, 2.016, 17.817], [-7.214, 2.048, 17.811], [-5.777, 3.392, 19.858], [-5.777, 0.672, 19.856], [-2.892, 0.673, 19.858], [-2.891, 3.394, 19.856], [-11.546, 3.393, 19.858], [-11.546, 0.673, 19.856], [-8.662, 0.672, 19.858], [-8.662, 3.391, 19.856], [-7.216, 4.734, 21.898], [-4.339, 4.736, 21.899], [-4.337, 2.018, 21.892], [-1.446, 2.051, 21.899], [-1.448, 4.769, 21.895], [-10.107, 4.767, 21.893], [-10.109, 2.049, 21.9], [-7.218, 2.016, 21.894]]}}, {"contact_face": "(110)", "contact_strains_percent": [-4.1, -4.1], "area_angstrom2": 62.8, "formula": "Au38Cu12Si79", "electron_barrier_eV": 0.72, "hole_barrier_eV": 0.4, "interface_energy_J_per_m2": 0.59, "k_mesh": [4, 4, 1], "largest_force_eV_per_angstrom": 0.052, "relaxation_settled": true, "thickest_mixed_layer_angstrom": 0.1, "contact_atoms": 50, "contact_atoms_over_3.6_angstrom_from_the_semiconductors": 34, "structure_from_the_learned_potential": {"lattice_angstrom": [[3.846, 5.44, 0.0], [-7.693, 5.44, 0.0], [-2.54, 1.437, 38.475]], "species": ["Au", "Au", "Au", "Au", "Au", "Au", "Cu", "Au", "Cu", "Au", "Cu", "Au", "Au", "Au", "Au", "Au", "Au", "Si", "Au", "Si", "Si", "Si", "Si", "Si", "Si", "Si", "Si", "Si", "Si", "Si", "Si", "Si", "Si", "Si", "Si", "Si", "Si", "Si", "Si", "Si", "Si", "Si", "Si", "Si", "Si", "Si", "Si", "Si", "Si", "Si", "Si", "Si", "Si", "Si", "Si", "Si", "Si", "Si", "Si", "Si", "Si", "Si", "Si", "Si", "Si", "Si", "Si", "Si", "Si", "Si", "Si", "Si", "Si", "Si", "Si", "Si", "Si", "Si", "Si", "Si", "Si", "Si", "Si", "Si", "Si", "Si", "Si", "Si", "Si", "Si", "Si", "Si", "Si", "Si", "Si", "Si", "Si", "Au", "Cu", "Au", "Cu", "Au", "Au", "Au", "Cu", "Au", "Au", "Au", "Au", "Au", "Au", "Cu", "Cu", "Cu", "Au", "Au", "Au", "Au", "Au", "Au", "Au", "Au", "Au", "Cu", "Cu", "Cu", "Au", "Au", "Au"], "cartesian_positions_angstrom": [[-4.627, 8.532, -16.985], [-2.007, 9.344, -16.938], [0.462, 2.24, -16.845], [-0.742, 5.712, -16.79], [1.721, 6.81, -16.75], [-3.252, 4.618, -16.742], [-2.756, 7.067, -15.675], [-5.276, 6.203, -15.574], [3.727, 5.411, -15.443], [1.317, 4.445, -15.318], [-1.387, 3.449, -15.23], [-0.384, 8.003, -14.982], [-4.349, 8.356, -13.946], [-3.446, 5.071, -13.758], [0.653, 2.155, -13.721], [1.914, 6.757, -13.626], [-0.513, 5.39, -13.555], [-2.147, 7.179, -13.401], [-6.3, 4.91, -13.324], [1.895, 2.806, -11.641], [-1.914, 2.641, -11.606], [-3.794, 4.085, -11.58], [-0.068, 4.117, -11.557], [-3.808, 9.52, -11.499], [-1.884, 8.204, -11.327], [-5.749, 6.829, -9.716], [-3.832, 5.448, -9.653], [1.912, 6.806, -9.628], [0.0, 0.056, -9.629], [0.012, 5.426, -9.594], [-1.898, 6.758, -9.51], [-5.749, 8.153, -7.737], [-3.848, 4.095, -7.708], [-1.928, 2.726, -7.701], [-3.838, 9.539, -7.711], [0.015, 4.057, -7.689], [-1.921, 8.173, -7.652], [-1.917, 6.796, -5.752], [-5.762, 6.805, -5.788], [-1.923, 1.364, -5.774], [-3.843, 5.441, -5.772], [0.002, 0.006, -5.774], [0.006, 5.433, -5.772], [-3.846, 4.08, -3.846], [-3.846, 9.519, -3.846], [0.0, 4.08, -3.846], [-1.923, 8.159, -3.846], [1.923, 2.72, -3.846], [-1.923, 2.72, -3.846], [-1.923, 6.8, -1.923], [-5.77, 6.8, -1.923], [-1.923, 1.36, -1.923], [-3.846, 5.44, -1.923], [0.0, 0.0, -1.923], [0.0, 5.44, -1.923], [-3.846, 4.08, 0.0], [-3.846, 9.519, 0.0], [0.0, 4.08, 0.0], [-1.923, 8.159, 0.0], [1.923, 2.72, 0.0], [-1.923, 2.72, 0.0], [-1.923, 6.8, 1.923], [-5.77, 6.8, 1.923], [-1.923, 1.36, 1.923], [-3.846, 5.44, 1.923], [0.0, 0.0, 1.923], [0.0, 5.44, 1.923], [-3.846, 4.08, 3.846], [-3.846, 9.519, 3.846], [0.0, 4.08, 3.846], [-1.923, 8.159, 3.846], [1.923, 2.72, 3.846], [-1.923, 2.72, 3.846], [-1.929, 6.79, 5.746], [-5.767, 6.792, 5.784], [-1.929, 1.368, 5.778], [-3.848, 5.426, 5.783], [-0.011, 0.002, 5.785], [0.001, 5.44, 5.756], [-1.946, 8.174, 7.637], [0.012, 4.051, 7.652], [-3.858, 9.524, 7.722], [-5.768, 8.137, 7.729], [-3.864, 4.078, 7.729], [-1.919, 2.71, 7.724], [-1.954, 6.77, 9.492], [-0.007, 5.485, 9.494], [1.96, 6.775, 9.659], [-3.886, 5.441, 9.676], [-5.802, 6.84, 9.733], [-3.822, 10.813, 9.722], [-1.776, 7.95, 11.48], [-0.165, 4.328, 11.497], [1.774, 2.897, 11.637], [-1.927, 2.702, 11.586], [-3.851, 4.048, 11.6], [-3.734, 9.47, 11.758], [-6.733, 6.134, 12.816], [-3.415, 7.251, 12.92], [-1.01, 6.075, 13.057], [-0.219, 2.997, 13.439], [1.676, 6.766, 13.545], [-4.049, 4.93, 13.8], [-5.341, 8.542, 14.08], [-2.724, 9.371, 14.161], [0.45, 4.78, 15.261], [-0.682, 7.981, 15.3], [-2.046, 3.611, 15.368], [-3.279, 7.101, 15.533], [3.073, 5.396, 15.547], [-5.838, 6.233, 15.601], [-3.907, 4.826, 16.968], [-5.241, 8.584, 16.999], [1.196, 6.812, 16.972], [-1.357, 5.832, 17.027], [-2.638, 9.408, 17.015], [-0.09, 2.314, 16.916], [-0.722, 8.088, 18.543], [-1.998, 3.581, 18.536], [-5.888, 6.3, 18.537], [-3.301, 7.172, 18.532], [0.57, 4.5, 18.528], [3.106, 5.42, 18.522], [-2.664, 9.419, 20.017], [-0.087, 2.212, 20.062], [-1.385, 5.901, 20.075], [-3.95, 4.93, 20.018], [-5.216, 8.494, 20.074], [1.188, 6.812, 20.094]]}, "structure_relaxed_in_r2scan": {"lattice_angstrom": [[3.846, 5.44, 0.0], [-7.693, 5.44, 0.0], [-2.497, 1.428, 38.427]], "species": ["Au", "Au", "Au", "Au", "Au", "Au", "Cu", "Au", "Cu", "Au", "Cu", "Au", "Au", "Au", "Au", "Au", "Au", "Si", "Au", "Si", "Si", "Si", "Si", "Si", "Si", "Si", "Si", "Si", "Si", "Si", "Si", "Si", "Si", "Si", "Si", "Si", "Si", "Si", "Si", "Si", "Si", "Si", "Si", "Si", "Si", "Si", "Si", "Si", "Si", "Si", "Si", "Si", "Si", "Si", "Si", "Si", "Si", "Si", "Si", "Si", "Si", "Si", "Si", "Si", "Si", "Si", "Si", "Si", "Si", "Si", "Si", "Si", "Si", "Si", "Si", "Si", "Si", "Si", "Si", "Si", "Si", "Si", "Si", "Si", "Si", "Si", "Si", "Si", "Si", "Si", "Si", "Si", "Si", "Si", "Si", "Si", "Si", "Au", "Cu", "Au", "Cu", "Au", "Au", "Au", "Cu", "Au", "Au", "Au", "Au", "Au", "Au", "Cu", "Cu", "Cu", "Au", "Au", "Au", "Au", "Au", "Au", "Au", "Au", "Au", "Cu", "Cu", "Cu", "Au", "Au", "Au"], "cartesian_positions_angstrom": [[-4.657, 8.524, -16.998], [-2.024, 9.346, -16.939], [0.414, 2.288, -16.822], [-0.754, 5.683, -16.796], [1.676, 6.862, -16.711], [-3.251, 4.572, -16.678], [-2.768, 7.045, -15.685], [-5.31, 6.206, -15.596], [3.714, 5.416, -15.499], [1.313, 4.471, -15.316], [-1.363, 3.489, -15.131], [-0.415, 7.982, -14.962], [-4.334, 8.35, -13.99], [-3.487, 5.069, -13.741], [0.668, 2.217, -13.692], [1.932, 6.783, -13.632], [-0.478, 5.452, -13.481], [-2.202, 7.161, -13.384], [-6.397, 4.962, -13.33], [1.912, 2.819, -11.619], [-1.886, 2.638, -11.593], [-3.782, 4.044, -11.584], [-0.055, 4.108, -11.534], [-3.793, 9.502, -11.468], [-1.878, 8.181, -11.324], [-5.732, 6.82, -9.717], [-3.827, 5.418, -9.658], [1.928, 6.792, -9.622], [0.023, 0.056, -9.614], [0.021, 5.43, -9.581], [-1.898, 6.743, -9.499], [-5.74, 8.147, -7.747], [-3.846, 4.086, -7.708], [-1.925, 2.725, -7.709], [-3.83, 9.535, -7.712], [0.023, 4.051, -7.691], [-1.918, 8.165, -7.649], [-1.916, 6.792, -5.751], [-5.757, 6.807, -5.791], [-1.92, 1.365, -5.778], [-3.843, 5.437, -5.774], [0.006, 0.005, -5.776], [0.01, 5.43, -5.774], [-3.846, 4.08, -3.846], [-3.846, 9.519, -3.846], [0.0, 4.08, -3.846], [-1.923, 8.159, -3.846], [1.923, 2.72, -3.846], [-1.923, 2.72, -3.846], [-1.923, 6.8, -1.923], [-5.77, 6.8, -1.923], [-1.923, 1.36, -1.923], [-3.846, 5.44, -1.923], [0.0, 0.0, -1.923], [0.0, 5.44, -1.923], [-3.846, 4.08, 0.0], [-3.846, 9.519, 0.0], [0.0, 4.08, 0.0], [-1.923, 8.159, 0.0], [1.923, 2.72, 0.0], [-1.923, 2.72, 0.0], [-1.923, 6.8, 1.923], [-5.77, 6.8, 1.923], [-1.923, 1.36, 1.923], [-3.846, 5.44, 1.923], [0.0, 0.0, 1.923], [0.0, 5.44, 1.923], [-3.846, 4.08, 3.846], [-3.846, 9.519, 3.846], [0.0, 4.08, 3.846], [-1.923, 8.159, 3.846], [1.923, 2.72, 3.846], [-1.923, 2.72, 3.846], [-1.929, 6.793, 5.753], [-5.764, 6.796, 5.788], [-1.93, 1.374, 5.781], [-3.848, 5.423, 5.787], [-0.012, 0.007, 5.784], [0.002, 5.44, 5.76], [-1.947, 8.176, 7.645], [0.014, 4.057, 7.661], [-3.857, 9.531, 7.722], [-5.765, 8.14, 7.734], [-3.862, 4.082, 7.74], [-1.92, 2.716, 7.725], [-1.956, 6.77, 9.498], [-0.003, 5.494, 9.497], [1.961, 6.782, 9.649], [-3.886, 5.439, 9.686], [-5.792, 6.849, 9.732], [-3.817, 10.832, 9.705], [-1.781, 7.972, 11.475], [-0.145, 4.324, 11.498], [1.788, 2.923, 11.646], [-1.924, 2.713, 11.581], [-3.844, 4.046, 11.616], [-3.7, 9.485, 11.75], [-6.753, 6.151, 12.826], [-3.404, 7.292, 12.94], [-1.044, 6.066, 13.025], [-0.235, 2.998, 13.441], [1.677, 6.749, 13.535], [-4.026, 4.954, 13.804], [-5.368, 8.522, 14.11], [-2.743, 9.383, 14.189], [0.422, 4.819, 15.202], [-0.692, 7.964, 15.268], [-2.052, 3.582, 15.358], [-3.281, 7.107, 15.546], [3.066, 5.37, 15.563], [-5.838, 6.226, 15.61], [-3.897, 4.814, 16.935], [-5.241, 8.58, 16.995], [1.192, 6.802, 16.938], [-1.36, 5.805, 17.019], [-2.619, 9.41, 17.018], [-0.089, 2.316, 16.898], [-0.71, 8.062, 18.516], [-1.986, 3.557, 18.512], [-5.889, 6.31, 18.519], [-3.293, 7.171, 18.512], [0.575, 4.498, 18.507], [3.1, 5.435, 18.512], [-2.662, 9.41, 19.967], [-0.075, 2.211, 20.031], [-1.378, 5.89, 20.041], [-3.956, 4.917, 19.947], [-5.191, 8.491, 20.042], [1.188, 6.825, 20.083]]}}], "run_times": ["structure search with the learned potential PET-MAD, 3 runs (88 to 134 atoms): 437 to 760 s each on 16 vCPUs (AMD EPYC).", "r²SCAN relaxation in our DFT code, 3 runs (88 to 134 atoms): 80 to 282 s each on 16 vCPUs (AMD EPYC).", "r²SCAN single point in our DFT code (88 atoms): 172 s on 16 vCPUs (AMD EPYC).", "r²SCAN single point in our DFT code, 2 runs (129 to 134 atoms): 198 to 228 s each on 16 vCPUs (AMD EPYC)."]}